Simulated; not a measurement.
{"material": "VNi₂Ga on Ge(111)", "family": "metallic compounds on silicon and germanium", "design": {"semiconductor": "Ge", "face": "(111)", "contact": "VNi2Ga"}, "name": "VNi₂Ga on Ge(111)", "semiconductor": "Ge", "semiconductor_face": "(111)", "contact": "VNi2Ga", "contact_structure": "relaxed from COD 1522462", "contact_space_group": "Fm-3m", "spin": "none, so any magnetic order is left out", "terminating_element": null, "segregated_element": null, "method": "Periodic cells of alternating semiconductor and contact, each with two interfaces and its own orientation of the contact, which takes the strain. The learned potential PET-MAD chose each cell's endings and arrangement. Our DFT code then relaxed all but the semiconductor's middle in r²SCAN (PAW, 480 eV). A barrier joins r²SCAN's Fermi level to the bulk's HSE06 band edges through the electrostatic potential in that middle, with spin–orbit coupling in the valence edge. It and the interface energy are means of the cell's two interfaces. The interface energy is against the bulk semiconductor and the strained contact, whose strain energy is the learned potential's, at the chemical potentials given, which are in the middle of any range that is left free, and against the pure element for any added atoms. That with no reservoir has each cell at the potentials that favour it least, of those that the two crystals allow. A relaxation has settled once its forces are under 0.12 eV/Å and the next step promises under 0.03 eV, or once they are under 0.35 eV/Å and two steps have gained under 0.03 eV.", "check_against_measurements": {"summary": "This method failed its comparison with measurements on such contacts. Against published barriers of 12 compound contacts on Si and Ge, half of them sputtered nitrides and most with one reading, it was 0.30 eV off (root mean square). The difference between two contacts was 0.36 eV off, which is worse than the 0.26 eV of predicting none, and had the right sign in only 7 of 18 pairs that differ by 0.2 eV or more. Three of the nitrides, including the worst miss, had an amorphous layer at the interface, which the calculation lacks, but it fails without them too. SiGe and interface energies are unchecked. So these values are this method's, and aren't known to be a real contact's.", "properties": {}}, "known_limit": "In the comparison with measurements, six of the seven contacts on Ge whose electron barriers were calculated under 0.35 eV measure 0.49 to 0.60 eV. So a low calculated electron barrier on Ge, or a high one for holes, is probably not a real contact's.", "notes": ["every interface is clean and at 0 K; the search lets the outer 3 to 4 Å of each crystal mix, which for a reactive metal can take up most or all of the contact, as that may be only 11 Å thick", "the search is short and can miss the lowest arrangement, and the barriers have no image lowering or band bending", "the k-mesh is shifted to leave out the zone's centre, so states at a band's very edge aren't sampled; a negative barrier means that the Fermi level lies in the band, and its size is rough", "VASP supplied the band edges' small steps from the k-mesh to the true extrema, and the spin–orbit shift"], "caution": "Some of these results are doubtful; see the notes after them.", "electron_barrier_eV": 0.65, "hole_barrier_eV": 0.0, "hse06_band_gap_eV": 0.65, "interface_energy_J_per_m2": 0.35, "interface_energy_with_no_reservoir_J_per_m2": 0.58, "values_are": "means over the cells", "cells_without_a_result": 0, "barrier_standard_error_eV": 0.08, "barrier_standard_error_is": "from the 0.14 eV by which such a contact's cells usually scatter", "chemical_potentials_against_the_elements_eV": {"Ge": 0.0, "V": -0.41, "Ni": -0.2, "Ga": -0.41}, "cells": [{"contact_face": "(111)", "contact_strains_percent": [-1.1, -1.1], "area_angstrom2": 41.8, "formula": "Ga9Ge42Ni24V12", "electron_barrier_eV": 0.67, "hole_barrier_eV": -0.02, "interface_energy_J_per_m2": 0.28, "k_mesh": [4, 4, 1], "largest_force_eV_per_angstrom": 0.107, "relaxation_settled": true, "thickest_mixed_layer_angstrom": 0.0, "contact_atoms": 45, "contact_atoms_over_3.6_angstrom_from_the_semiconductors": 27, "structure_from_the_learned_potential": {"lattice_angstrom": [[0.0, 6.951, 0.0], [-6.02, -3.476, 0.0], [-2.008, 1.158, 35.337]], "species": ["Ga", "Ga", "Ga", "Ni", "Ni", "Ni", "V", "V", "V", "Ni", "Ni", "Ni", "Ge", "Ge", "Ge", "Ge", "Ge", "Ge", "Ge", "Ge", "Ge", "Ge", "Ge", "Ge", "Ge", "Ge", "Ge", "Ge", "Ge", "Ge", "Ge", "Ge", "Ge", "Ge", "Ge", "Ge", "Ge", "Ge", "Ge", "Ge", "Ge", "Ge", "Ge", "Ge", "Ge", "Ge", "Ge", "Ge", "Ge", "Ge", "Ge", "Ge", "Ge", "Ge", "Ni", "Ni", "Ni", "V", "V", "V", "Ni", "Ni", "Ni", "Ga", "Ga", "Ga", "Ni", "Ni", "Ni", "V", "V", "V", "Ni", "Ni", "Ni", "Ga", "Ga", "Ga", "Ni", "Ni", "Ni", "V", "V", "V", "Ni", "Ni", "Ni"], "cartesian_positions_angstrom": [[-2.007, 5.796, -14.355], [-6.02, -1.155, -14.355], [-4.014, 2.321, -14.355], [-2.006, 3.478, -13.601], [-4.013, 0.002, -13.601], [-6.02, 3.478, -13.601], [-6.019, 1.166, -12.548], [-2.006, 1.166, -12.548], [-4.012, 4.642, -12.548], [-2.005, 5.8, -11.876], [-6.018, -1.151, -11.876], [-4.012, 2.324, -11.876], [-4.012, 0.007, -11.071], [-2.006, 3.483, -11.071], [-6.019, 3.483, -11.071], [-4.008, 0.001, -8.602], [-2.002, 3.477, -8.602], [-6.015, 3.477, -8.602], [-4.009, 4.635, -7.791], [-2.002, 1.159, -7.791], [-6.016, 1.16, -7.791], [-2.007, 1.158, -5.325], [-4.013, -2.317, -5.325], [0.0, 4.634, -5.325], [0.0, 2.317, -4.506], [-2.007, 5.793, -4.506], [-4.013, 2.317, -4.506], [0.0, 2.317, -2.048], [-2.007, -1.158, -2.048], [-4.013, 2.317, -2.048], [-4.013, 0.0, -1.229], [0.0, 6.951, -1.229], [-2.007, 3.476, -1.229], [-4.013, 0.0, 1.229], [0.0, 0.0, 1.229], [-2.007, 3.476, 1.229], [-2.007, 1.158, 2.048], [-4.013, 4.634, 2.048], [0.0, 4.634, 2.048], [-2.007, 1.158, 4.506], [-4.013, -2.317, 4.506], [0.0, 4.634, 4.506], [0.0, 2.317, 5.325], [-2.007, 5.793, 5.325], [-4.013, 2.317, 5.325], [-6.023, -1.159, 7.787], [-4.017, 2.32, 7.787], [-2.013, -1.159, 7.787], [-2.01, 3.475, 8.6], [-4.019, 0.002, 8.599], [-0.006, -0.001, 8.6], [-2.012, 3.483, 11.066], [-6.026, -3.468, 11.066], [-4.019, 0.007, 11.066], [-0.005, 4.641, 11.873], [-4.019, -2.311, 11.872], [-2.013, 1.165, 11.873], [-2.013, -1.153, 12.543], [-4.02, 2.322, 12.543], [-0.006, 2.322, 12.543], [-2.011, 3.477, 13.596], [-0.005, 0.002, 13.596], [-4.018, 0.002, 13.596], [-4.018, -2.315, 14.35], [-0.005, 4.637, 14.351], [-2.012, 1.161, 14.351], [-4.019, 2.32, 15.102], [-0.004, 2.319, 15.101], [-2.012, -1.157, 15.102], [-0.005, 0.003, 16.0], [-2.011, 3.478, 15.999], [-4.018, 0.003, 16.0], [-2.01, 1.162, 16.874], [-4.016, -2.313, 16.872], [-0.004, 4.638, 16.873], [-4.016, 2.322, 17.667], [-0.002, 2.321, 17.666], [-2.01, -1.155, 17.667], [-0.003, 0.007, 18.461], [-2.009, 3.481, 18.46], [-4.016, 0.006, 18.46], [-2.011, 1.163, 19.332], [-4.017, -2.313, 19.331], [-0.004, 4.639, 19.331], [-4.017, 2.32, 20.231], [-0.003, 2.32, 20.23], [-2.01, -1.156, 20.231]]}, "structure_relaxed_in_r2scan": {"lattice_angstrom": [[0.0, 6.951, 0.0], [-6.02, -3.476, 0.0], [-2.004, 1.155, 35.293]], "species": ["Ga", "Ga", "Ga", "Ni", "Ni", "Ni", "V", "V", "V", "Ni", "Ni", "Ni", "Ge", "Ge", "Ge", "Ge", "Ge", "Ge", "Ge", "Ge", "Ge", "Ge", "Ge", "Ge", "Ge", "Ge", "Ge", "Ge", "Ge", "Ge", "Ge", "Ge", "Ge", "Ge", "Ge", "Ge", "Ge", "Ge", "Ge", "Ge", "Ge", "Ge", "Ge", "Ge", "Ge", "Ge", "Ge", "Ge", "Ge", "Ge", "Ge", "Ge", "Ge", "Ge", "Ni", "Ni", "Ni", "V", "V", "V", "Ni", "Ni", "Ni", "Ga", "Ga", "Ga", "Ni", "Ni", "Ni", "V", "V", "V", "Ni", "Ni", "Ni", "Ga", "Ga", "Ga", "Ni", "Ni", "Ni", "V", "V", "V", "Ni", "Ni", "Ni"], "cartesian_positions_angstrom": [[-2.006, 5.795, -14.285], [-6.019, -1.156, -14.286], [-4.013, 2.32, -14.285], [-1.991, 3.469, -13.623], [-3.998, -0.006, -13.622], [-6.005, 3.47, -13.621], [-6.037, 1.173, -12.528], [-2.024, 1.173, -12.528], [-4.03, 4.648, -12.528], [-2.037, 5.816, -11.857], [-6.05, -1.135, -11.857], [-4.044, 2.34, -11.857], [-4.044, 0.024, -11.07], [-2.038, 3.5, -11.07], [-6.051, 3.5, -11.07], [-4.026, 0.01, -8.601], [-2.02, 3.486, -8.601], [-6.033, 3.486, -8.601], [-4.02, 4.641, -7.795], [-2.013, 1.165, -7.795], [-6.026, 1.165, -7.794], [-2.007, 1.158, -5.325], [-4.013, -2.317, -5.325], [0.0, 4.634, -5.325], [0.0, 2.317, -4.506], [-2.007, 5.793, -4.506], [-4.013, 2.317, -4.506], [0.0, 2.317, -2.048], [-2.007, -1.158, -2.048], [-4.013, 2.317, -2.048], [-4.013, 0.0, -1.229], [0.0, 6.951, -1.229], [-2.007, 3.476, -1.229], [-4.013, 0.0, 1.229], [0.0, 0.0, 1.229], [-2.007, 3.476, 1.229], [-2.007, 1.158, 2.048], [-4.013, 4.634, 2.048], [0.0, 4.634, 2.048], [-2.007, 1.158, 4.506], [-4.013, -2.317, 4.506], [0.0, 4.634, 4.506], [0.0, 2.317, 5.325], [-2.007, 5.793, 5.325], [-4.013, 2.317, 5.325], [-6.016, -1.162, 7.796], [-4.008, 2.311, 7.796], [-1.999, -1.163, 7.797], [-1.997, 3.468, 8.606], [-4.001, -0.01, 8.606], [0.012, -0.007, 8.606], [-1.981, 3.463, 11.075], [-5.995, -3.488, 11.075], [-3.988, -0.012, 11.075], [0.024, 4.622, 11.864], [-3.989, -2.329, 11.863], [-1.982, 1.146, 11.866], [-1.997, -1.164, 12.536], [-4.004, 2.312, 12.536], [0.011, 2.312, 12.536], [-2.029, 3.486, 13.63], [-0.024, 0.012, 13.63], [-4.036, 0.012, 13.63], [-4.022, -2.313, 14.293], [-0.009, 4.638, 14.294], [-2.016, 1.162, 14.296], [-4.012, 2.315, 15.103], [0.003, 2.315, 15.102], [-2.005, -1.162, 15.103], [0.003, -0.002, 16.018], [-2.003, 3.473, 16.018], [-4.01, -0.002, 16.018], [-2.006, 1.16, 16.742], [-4.012, -2.316, 16.738], [0.001, 4.636, 16.739], [-4.017, 2.32, 17.652], [-0.002, 2.32, 17.651], [-2.01, -1.156, 17.652], [-0.007, 0.005, 18.566], [-2.013, 3.48, 18.565], [-4.02, 0.005, 18.565], [-2.015, 1.164, 19.286], [-4.022, -2.311, 19.284], [-0.008, 4.64, 19.285], [-4.022, 2.323, 20.201], [-0.008, 2.322, 20.199], [-2.015, -1.153, 20.2]]}}, {"contact_face": "(111)", "contact_strains_percent": [-1.1, -1.1], "area_angstrom2": 41.8, "formula": "Ga9Ge42Ni24V12", "electron_barrier_eV": 0.65, "hole_barrier_eV": -0.0, "interface_energy_J_per_m2": 0.28, "k_mesh": [4, 4, 1], "largest_force_eV_per_angstrom": 0.092, "relaxation_settled": true, "thickest_mixed_layer_angstrom": 0.0, "contact_atoms": 45, "contact_atoms_over_3.6_angstrom_from_the_semiconductors": 27, "structure_from_the_learned_potential": {"lattice_angstrom": [[0.0, 6.951, 0.0], [-6.02, -3.476, 0.0], [0.002, 2.317, 35.339]], "species": ["Ga", "Ga", "Ga", "Ni", "Ni", "Ni", "V", "V", "V", "Ni", "Ni", "Ni", "Ge", "Ge", "Ge", "Ge", "Ge", "Ge", "Ge", "Ge", "Ge", "Ge", "Ge", "Ge", "Ge", "Ge", "Ge", "Ge", "Ge", "Ge", "Ge", "Ge", "Ge", "Ge", "Ge", "Ge", "Ge", "Ge", "Ge", "Ge", "Ge", "Ge", "Ge", "Ge", "Ge", "Ge", "Ge", "Ge", "Ge", "Ge", "Ge", "Ge", "Ge", "Ge", "Ni", "Ni", "Ni", "V", "V", "V", "Ni", "Ni", "Ni", "Ga", "Ga", "Ga", "Ni", "Ni", "Ni", "V", "V", "V", "Ni", "Ni", "Ni", "Ga", "Ga", "Ga", "Ni", "Ni", "Ni", "V", "V", "V", "Ni", "Ni", "Ni"], "cartesian_positions_angstrom": [[-4.013, 4.637, -14.359], [-2.007, 1.162, -14.359], [-6.02, 1.162, -14.358], [-6.019, 3.478, -13.604], [-4.012, 0.002, -13.604], [-2.006, 3.478, -13.605], [-4.013, 2.324, -12.543], [-2.006, 5.8, -12.544], [-6.02, -1.151, -12.544], [-4.014, 4.642, -11.886], [-2.007, 1.166, -11.886], [-6.02, 1.167, -11.885], [-6.019, 3.482, -11.073], [-4.012, 0.006, -11.073], [-2.005, 3.482, -11.073], [-4.008, -0.001, -8.606], [-2.0, 3.476, -8.606], [-6.015, 3.476, -8.606], [-4.008, 4.633, -7.792], [-6.013, 1.159, -7.792], [-2.003, 1.159, -7.792], [-2.007, 1.158, -5.325], [-4.013, -2.317, -5.325], [0.0, 4.634, -5.325], [0.0, 2.317, -4.506], [-2.007, 5.793, -4.506], [-4.013, 2.317, -4.506], [0.0, 2.317, -2.048], [-2.007, -1.158, -2.048], [-4.013, 2.317, -2.048], [-4.013, 0.0, -1.229], [0.0, 6.951, -1.229], [-2.007, 3.476, -1.229], [-4.013, 0.0, 1.229], [0.0, 0.0, 1.229], [-2.007, 3.476, 1.229], [-2.007, 1.158, 2.048], [-4.013, 4.634, 2.048], [0.0, 4.634, 2.048], [-2.007, 1.158, 4.506], [-4.013, -2.317, 4.506], [0.0, 4.634, 4.506], [0.0, 2.317, 5.325], [-2.007, 5.793, 5.325], [-4.013, 2.317, 5.325], [-2.011, 5.793, 7.789], [-6.026, -1.158, 7.789], [-4.019, 2.316, 7.788], [-2.014, 3.476, 8.598], [-6.025, 3.476, 8.598], [-4.019, -0.001, 8.598], [-2.015, 3.48, 11.064], [-6.027, 3.481, 11.064], [-4.021, 0.005, 11.064], [-2.014, 5.797, 11.878], [-4.021, 2.321, 11.879], [-6.028, -1.154, 11.88], [-4.02, 4.638, 12.535], [-2.013, 1.162, 12.535], [-6.027, 1.163, 12.535], [-2.01, 3.477, 13.596], [-6.023, 3.478, 13.596], [-4.017, 0.002, 13.595], [-2.011, 5.794, 14.349], [-4.018, 2.319, 14.351], [-6.025, -1.157, 14.351], [-6.026, 1.161, 15.097], [-4.017, 4.636, 15.095], [-2.012, 1.159, 15.097], [-2.012, 3.478, 15.998], [-6.024, 3.479, 15.998], [-4.019, 0.003, 15.998], [-4.014, 2.321, 16.876], [-2.008, 5.797, 16.872], [-6.022, -1.153, 16.877], [-6.021, 1.164, 17.666], [-4.014, 4.638, 17.666], [-2.007, 1.162, 17.666], [-2.007, 3.481, 18.456], [-6.02, 3.483, 18.459], [-4.014, 0.007, 18.456], [-4.014, 2.321, 19.331], [-2.008, 5.797, 19.33], [-6.02, -1.153, 19.331], [-6.018, 1.163, 20.236], [-4.012, 4.637, 20.236], [-2.004, 1.162, 20.235]]}, "structure_relaxed_in_r2scan": {"lattice_angstrom": [[0.0, 6.951, 0.0], [-6.02, -3.476, 0.0], [0.007, 2.312, 35.302]], "species": ["Ga", "Ga", "Ga", "Ni", "Ni", "Ni", "V", "V", "V", "Ni", "Ni", "Ni", "Ge", "Ge", "Ge", "Ge", "Ge", "Ge", "Ge", "Ge", "Ge", "Ge", "Ge", "Ge", "Ge", "Ge", "Ge", "Ge", "Ge", "Ge", "Ge", "Ge", "Ge", "Ge", "Ge", "Ge", "Ge", "Ge", "Ge", "Ge", "Ge", "Ge", "Ge", "Ge", "Ge", "Ge", "Ge", "Ge", "Ge", "Ge", "Ge", "Ge", "Ge", "Ge", "Ni", "Ni", "Ni", "V", "V", "V", "Ni", "Ni", "Ni", "Ga", "Ga", "Ga", "Ni", "Ni", "Ni", "V", "V", "V", "Ni", "Ni", "Ni", "Ga", "Ga", "Ga", "Ni", "Ni", "Ni", "V", "V", "V", "Ni", "Ni", "Ni"], "cartesian_positions_angstrom": [[-4.029, 4.646, -14.3], [-2.022, 1.171, -14.3], [-6.035, 1.171, -14.296], [-6.049, 3.497, -13.623], [-4.041, 0.019, -13.624], [-2.036, 3.495, -13.626], [-4.02, 2.325, -12.529], [-2.012, 5.8, -12.53], [-6.026, -1.149, -12.529], [-4.01, 4.638, -11.875], [-2.003, 1.162, -11.875], [-6.016, 1.162, -11.872], [-6.018, 3.481, -11.073], [-4.011, 0.005, -11.073], [-2.005, 3.48, -11.073], [-4.024, 0.011, -8.597], [-2.019, 3.484, -8.597], [-6.029, 3.484, -8.597], [-4.017, 4.641, -7.79], [-6.025, 1.162, -7.791], [-2.009, 1.163, -7.791], [-2.007, 1.158, -5.325], [-4.013, -2.317, -5.325], [0.0, 4.634, -5.325], [0.0, 2.317, -4.506], [-2.007, 5.793, -4.506], [-4.013, 2.317, -4.506], [0.0, 2.317, -2.048], [-2.007, -1.158, -2.048], [-4.013, 2.317, -2.048], [-4.013, 0.0, -1.229], [0.0, 6.951, -1.229], [-2.007, 3.476, -1.229], [-4.013, 0.0, 1.229], [0.0, 0.0, 1.229], [-2.007, 3.476, 1.229], [-2.007, 1.158, 2.048], [-4.013, 4.634, 2.048], [0.0, 4.634, 2.048], [-2.007, 1.158, 4.506], [-4.013, -2.317, 4.506], [0.0, 4.634, 4.506], [0.0, 2.317, 5.325], [-2.007, 5.793, 5.325], [-4.013, 2.317, 5.325], [-2.001, 5.787, 7.791], [-6.012, -1.165, 7.791], [-4.006, 2.313, 7.791], [-1.992, 3.466, 8.6], [-6.007, 3.466, 8.6], [-4.0, -0.008, 8.6], [-2.016, 3.48, 11.075], [-6.029, 3.482, 11.075], [-4.024, 0.006, 11.075], [-2.018, 5.799, 11.874], [-4.024, 2.324, 11.878], [-6.031, -1.152, 11.879], [-4.013, 4.635, 12.534], [-2.008, 1.158, 12.534], [-6.022, 1.16, 12.534], [-1.984, 3.46, 13.627], [-5.996, 3.463, 13.628], [-3.992, -0.014, 13.627], [-1.998, 5.787, 14.3], [-4.005, 2.311, 14.304], [-6.012, -1.164, 14.305], [-6.025, 1.161, 15.105], [-4.016, 4.636, 15.103], [-2.011, 1.158, 15.103], [-2.009, 3.477, 16.015], [-6.022, 3.479, 16.017], [-4.016, 0.003, 16.015], [-4.012, 2.318, 16.753], [-2.006, 5.794, 16.747], [-6.019, -1.155, 16.754], [-6.022, 1.162, 17.655], [-4.014, 4.636, 17.654], [-2.007, 1.159, 17.654], [-2.01, 3.478, 18.555], [-6.022, 3.48, 18.56], [-4.018, 0.003, 18.556], [-4.011, 2.318, 19.292], [-2.005, 5.794, 19.29], [-6.018, -1.157, 19.292], [-6.017, 1.161, 20.205], [-4.011, 4.635, 20.204], [-2.002, 1.159, 20.204]]}}, {"contact_face": "(111)", "contact_strains_percent": [-1.1, -1.1], "area_angstrom2": 97.6, "formula": "Ga21Ge98Ni56V28", "electron_barrier_eV": 0.62, "hole_barrier_eV": 0.03, "interface_energy_J_per_m2": 0.49, "k_mesh": [4, 4, 1], "largest_force_eV_per_angstrom": 0.101, "relaxation_settled": true, "thickest_mixed_layer_angstrom": 0.1, "contact_atoms": 105, "contact_atoms_over_3.6_angstrom_from_the_semiconductors": 63, "structure_from_the_learned_potential": {"lattice_angstrom": [[-2.007, 10.427, 0.0], [-8.027, -6.951, 0.0], [-3.455, -0.676, 35.05]], "species": ["Ga", "Ga", "Ga", "Ga", "Ga", "Ga", "Ga", "Ni", "Ni", "Ni", "Ni", "Ni", "Ni", "Ni", "V", "V", "V", "V", "V", "V", "V", "Ni", "Ni", "Ni", "Ni", "Ni", "Ni", "Ni", "Ge", "Ge", "Ge", "Ge", "Ge", "Ge", "Ge", "Ge", "Ge", "Ge", "Ge", "Ge", "Ge", "Ge", "Ge", "Ge", "Ge", "Ge", "Ge", "Ge", "Ge", "Ge", "Ge", "Ge", "Ge", "Ge", "Ge", "Ge", "Ge", "Ge", "Ge", "Ge", "Ge", "Ge", "Ge", "Ge", "Ge", "Ge", "Ge", "Ge", "Ge", "Ge", "Ge", "Ge", "Ge", "Ge", "Ge", "Ge", "Ge", "Ge", "Ge", "Ge", "Ge", "Ge", "Ge", "Ge", "Ge", "Ge", "Ge", "Ge", "Ge", "Ge", "Ge", "Ge", "Ge", "Ge", "Ge", "Ge", "Ge", "Ge", "Ge", "Ge", "Ge", "Ge", "Ge", "Ge", "Ge", "Ge", "Ge", "Ge", "Ge", "Ge", "Ge", "Ge", "Ge", "Ge", "Ge", "Ge", "Ge", "Ge", "Ge", "Ge", "Ge", "Ge", "Ge", "Ge", "Ge", "Ge", "Ni", "Ni", "Ni", "Ni", "Ni", "Ni", "Ni", "V", "V", "V", "V", "V", "V", "V", "Ni", "Ni", "Ni", "Ni", "Ni", "Ni", "Ni", "Ga", "Ga", "Ga", "Ga", "Ga", "Ga", "Ga", "Ni", "Ni", "Ni", "Ni", "Ni", "Ni", "Ni", "V", "V", "V", "V", "V", "V", "V", "Ni", "Ni", "Ni", "Ni", "Ni", "Ni", "Ni", "Ga", "Ga", "Ga", "Ga", "Ga", "Ga", "Ga", "Ni", "Ni", "Ni", "Ni", "Ni", "Ni", "Ni", "V", "V", "V", "V", "V", "V", "V", "Ni", "Ni", "Ni", "Ni", "Ni", "Ni", "Ni"], "cartesian_positions_angstrom": [[-6.005, 1.152, -14.317], [-5.425, 5.165, -14.297], [-2.82, -1.373, -14.288], [-1.756, 6.653, -14.295], [-9.163, 3.618, -14.005], [-2.318, 2.654, -14.015], [-6.585, -2.789, -14.047], [-0.906, 4.543, -13.506], [-7.664, 5.485, -13.499], [-1.456, 0.436, -13.538], [-5.015, -0.862, -13.424], [-8.236, 1.334, -13.447], [-4.772, 3.022, -13.409], [-4.008, 6.924, -13.445], [-8.025, -4.625, -12.364], [-3.187, 4.695, -12.374], [-2.47, 8.79, -12.413], [-4.37, -3.053, -12.384], [-7.336, -0.815, -12.364], [-3.637, 1.007, -12.358], [-7.069, 3.304, -12.345], [-6.014, 1.166, -11.897], [-5.515, 5.185, -11.858], [-2.786, -1.28, -11.861], [-1.721, 6.541, -11.866], [-6.449, -2.729, -11.04], [-2.422, 2.736, -11.039], [-9.177, 3.483, -11.047], [-8.839, -2.522, -11.064], [-5.798, -4.972, -11.06], [-1.406, 0.559, -11.081], [-4.008, 6.961, -11.012], [-4.99, -0.823, -10.912], [-4.803, 3.046, -10.905], [-8.257, 1.266, -10.923], [-6.016, -3.445, -8.743], [-10.0, 3.464, -8.749], [-2.027, 3.46, -8.741], [-5.894, 3.434, -8.628], [-8.051, 0.13, -8.638], [-4.105, -0.087, -8.627], [-4.008, 6.951, -8.556], [-7.992, 4.641, -7.86], [-8.041, -2.288, -7.862], [-2.013, 1.129, -7.861], [-3.956, 4.64, -7.764], [-4.03, -2.367, -7.764], [-2.037, 8.158, -7.765], [-6.018, 1.157, -7.742], [-8.027, -2.317, -5.325], [-2.007, 8.11, -5.325], [-6.02, 1.158, -5.325], [-8.027, 4.634, -5.325], [-2.007, 1.158, -5.325], [-4.013, 4.634, -5.325], [-4.013, -2.317, -5.325], [-6.02, -1.158, -4.506], [-8.027, 2.317, -4.506], [-4.013, 2.317, -4.506], [-6.02, 5.793, -4.506], [-8.027, -4.634, -4.506], [-2.007, 5.793, -4.506], [-2.007, -1.158, -4.506], [-6.02, -1.158, -2.048], [-8.027, 2.317, -2.048], [-4.013, 2.317, -2.048], [-6.02, 5.793, -2.048], [-8.027, -4.634, -2.048], [-2.007, 5.793, -2.048], [-2.007, -1.158, -2.048], [-4.013, 0.0, -1.229], [-6.02, 3.476, -1.229], [-2.007, 3.476, -1.229], [-4.013, 6.951, -1.229], [-6.02, -3.476, -1.229], [-8.027, 0.0, -1.229], [-2.007, 10.427, -1.229], [-4.013, 0.0, 1.229], [-6.02, 3.476, 1.229], [-2.007, 3.476, 1.229], [-4.013, 6.951, 1.229], [-6.02, -3.476, 1.229], [-8.027, 0.0, 1.229], [0.0, 0.0, 1.229], [-2.007, 1.158, 2.048], [-4.013, 4.634, 2.048], [-8.027, -2.317, 2.048], [-2.007, 8.11, 2.048], [-4.013, -2.317, 2.048], [-6.02, 1.158, 2.048], [-8.027, 4.634, 2.048], [-2.007, 1.158, 4.506], [-4.013, 4.634, 4.506], [-8.027, -2.317, 4.506], [-2.007, 8.11, 4.506], [-4.013, -2.317, 4.506], [-6.02, 1.158, 4.506], [-8.027, 4.634, 4.506], [-8.027, -4.634, 5.325], [-2.007, 5.793, 5.325], [-6.02, -1.158, 5.325], [-8.027, 2.317, 5.325], [-2.007, -1.158, 5.325], [-4.013, 2.317, 5.325], [-6.02, 5.793, 5.325], [-8.029, 2.32, 7.739], [-3.986, 2.272, 7.764], [-2.064, 5.785, 7.763], [-8.007, -4.584, 7.763], [-6.005, 5.765, 7.857], [-6.054, -1.16, 7.855], [-1.998, -1.128, 7.86], [-2.011, 3.473, 8.553], [-5.997, 3.347, 8.633], [-8.154, 0.043, 8.621], [-7.932, -6.864, 8.626], [-4.047, 0.012, 8.745], [-3.992, 6.967, 8.74], [-6.021, -3.505, 8.738], [-5.786, 2.207, 10.918], [-9.24, 0.434, 10.9], [-9.056, 4.304, 10.909], [-2.007, 3.473, 11.011], [-5.205, 6.003, 11.056], [-2.597, -0.55, 11.075], [-6.24, -1.976, 11.053], [-3.595, 7.697, 11.042], [-5.587, -4.217, 11.041], [-4.864, -0.011, 11.048], [-8.527, -1.704, 11.856], [-4.295, 3.889, 11.863], [-1.223, 1.29, 11.87], [-8.028, 2.316, 11.897], [-6.706, 4.295, 12.359], [-2.378, 9.422, 12.36], [-6.97, 0.177, 12.339], [-3.548, 1.635, 12.408], [-2.829, 5.735, 12.37], [-7.662, -3.894, 12.381], [-4.006, -2.321, 12.358], [-2.003, 3.491, 13.443], [-9.02, 4.335, 13.418], [-5.803, 2.145, 13.444], [-9.266, 0.451, 13.404], [-5.106, 5.885, 13.496], [-2.548, -0.435, 13.535], [-6.374, -2.008, 13.494], [-4.878, -0.14, 14.006], [-5.448, -4.162, 14.053], [-3.692, 7.771, 14.019], [-8.618, -1.692, 14.292], [-4.255, 3.775, 14.289], [-1.181, 1.37, 14.293], [-8.035, 2.32, 14.316], [-3.488, 1.594, 15.035], [-7.676, -3.83, 14.95], [-2.89, 5.677, 14.942], [-3.997, -2.301, 14.853], [-7.099, 0.136, 14.916], [-2.353, 9.568, 14.955], [-6.589, 4.192, 14.95], [-2.004, 3.482, 15.899], [-6.281, -2.004, 15.856], [-9.413, 0.484, 15.83], [-2.585, -0.511, 15.926], [-5.767, 2.018, 15.899], [-8.912, 4.438, 15.842], [-5.172, 5.97, 15.857], [-4.887, -0.149, 16.522], [-1.168, 1.336, 16.763], [-4.304, 3.8, 16.757], [-5.464, -4.167, 16.636], [-8.56, -1.644, 16.784], [-3.674, 7.736, 16.559], [-8.067, 2.322, 16.806], [-3.474, 1.634, 17.592], [-7.745, -3.813, 17.526], [-2.854, 5.612, 17.513], [-3.985, -2.304, 17.455], [-7.113, 0.178, 17.514], [-2.351, 9.573, 17.536], [-6.608, 4.136, 17.539], [-1.996, 3.492, 18.426], [-6.292, -2.012, 18.29], [-9.425, 0.479, 18.24], [-2.572, -0.52, 18.529], [-5.79, 2.011, 18.498], [-8.928, 4.447, 18.259], [-5.161, 5.96, 18.283], [-8.582, -1.638, 19.202], [-4.877, -0.167, 19.122], [-8.084, 2.314, 19.216], [-1.177, 1.327, 19.19], [-4.304, 3.786, 19.184], [-5.457, -4.159, 19.149], [-3.703, 7.734, 19.147], [-3.463, 1.628, 20.186], [-7.811, -3.795, 20.103], [-2.877, 5.555, 20.098], [-3.971, -2.27, 20.01], [-7.113, 0.182, 20.095], [-2.372, 9.608, 20.134], [-6.582, 4.069, 20.113]]}, "structure_relaxed_in_r2scan": {"lattice_angstrom": [[-2.007, 10.427, 0.0], [-8.027, -6.951, 0.0], [-3.458, -0.672, 35.017]], "species": ["Ga", "Ga", "Ga", "Ga", "Ga", "Ga", "Ga", "Ni", "Ni", "Ni", "Ni", "Ni", "Ni", "Ni", "V", "V", "V", "V", "V", "V", "V", "Ni", "Ni", "Ni", "Ni", "Ni", "Ni", "Ni", "Ge", "Ge", "Ge", "Ge", "Ge", "Ge", "Ge", "Ge", "Ge", "Ge", "Ge", "Ge", "Ge", "Ge", "Ge", "Ge", "Ge", "Ge", "Ge", "Ge", "Ge", "Ge", "Ge", "Ge", "Ge", "Ge", "Ge", "Ge", "Ge", "Ge", "Ge", "Ge", "Ge", "Ge", "Ge", "Ge", "Ge", "Ge", "Ge", "Ge", "Ge", "Ge", "Ge", "Ge", "Ge", "Ge", "Ge", "Ge", "Ge", "Ge", "Ge", "Ge", "Ge", "Ge", "Ge", "Ge", "Ge", "Ge", "Ge", "Ge", "Ge", "Ge", "Ge", "Ge", "Ge", "Ge", "Ge", "Ge", "Ge", "Ge", "Ge", "Ge", "Ge", "Ge", "Ge", "Ge", "Ge", "Ge", "Ge", "Ge", "Ge", "Ge", "Ge", "Ge", "Ge", "Ge", "Ge", "Ge", "Ge", "Ge", "Ge", "Ge", "Ge", "Ge", "Ge", "Ge", "Ge", "Ge", "Ni", "Ni", "Ni", "Ni", "Ni", "Ni", "Ni", "V", "V", "V", "V", "V", "V", "V", "Ni", "Ni", "Ni", "Ni", "Ni", "Ni", "Ni", "Ga", "Ga", "Ga", "Ga", "Ga", "Ga", "Ga", "Ni", "Ni", "Ni", "Ni", "Ni", "Ni", "Ni", "V", "V", "V", "V", "V", "V", "V", "Ni", "Ni", "Ni", "Ni", "Ni", "Ni", "Ni", "Ga", "Ga", "Ga", "Ga", "Ga", "Ga", "Ga", "Ni", "Ni", "Ni", "Ni", "Ni", "Ni", "Ni", "V", "V", "V", "V", "V", "V", "V", "Ni", "Ni", "Ni", "Ni", "Ni", "Ni", "Ni"], "cartesian_positions_angstrom": [[-5.994, 1.161, -14.32], [-5.43, 5.168, -14.278], [-2.826, -1.374, -14.263], [-1.751, 6.65, -14.265], [-9.169, 3.614, -13.98], [-2.325, 2.656, -13.979], [-6.586, -2.796, -13.994], [-0.911, 4.551, -13.499], [-7.654, 5.474, -13.494], [-1.469, 0.421, -13.533], [-5.006, -0.828, -13.405], [-8.213, 1.296, -13.424], [-4.816, 3.035, -13.381], [-4.004, 6.926, -13.472], [-8.026, -4.633, -12.329], [-3.178, 4.678, -12.345], [-2.448, 8.823, -12.365], [-4.392, -3.057, -12.352], [-7.325, -0.838, -12.31], [-3.628, 1.023, -12.323], [-7.106, 3.299, -12.304], [-6.011, 1.161, -11.916], [-5.51, 5.173, -11.858], [-2.792, -1.284, -11.862], [-1.712, 6.55, -11.865], [-6.42, -2.748, -11.035], [-2.427, 2.767, -11.032], [-9.206, 3.464, -11.022], [-8.824, -2.521, -11.071], [-5.797, -4.992, -11.066], [-1.424, 0.57, -11.085], [-4.005, 6.96, -11.043], [-4.991, -0.821, -10.898], [-4.808, 3.035, -10.892], [-8.244, 1.266, -10.905], [-6.029, -3.425, -8.736], [-9.986, 3.46, -8.732], [-2.046, 3.441, -8.735], [-5.897, 3.436, -8.621], [-8.055, 0.126, -8.626], [-4.108, -0.09, -8.618], [-4.011, 6.95, -8.573], [-7.984, 4.644, -7.862], [-8.054, -2.292, -7.863], [-2.014, 1.115, -7.861], [-3.959, 4.644, -7.767], [-4.024, -2.374, -7.767], [-2.04, 8.148, -7.767], [-6.019, 1.154, -7.746], [-8.027, -2.317, -5.325], [-2.007, 8.11, -5.325], [-6.02, 1.158, -5.325], [-8.027, 4.634, -5.325], [-2.007, 1.158, -5.325], [-4.013, 4.634, -5.325], [-4.013, -2.317, -5.325], [-6.02, -1.158, -4.506], [-8.027, 2.317, -4.506], [-4.013, 2.317, -4.506], [-6.02, 5.793, -4.506], [-8.027, -4.634, -4.506], [-2.007, 5.793, -4.506], [-2.007, -1.158, -4.506], [-6.02, -1.158, -2.048], [-8.027, 2.317, -2.048], [-4.013, 2.317, -2.048], [-6.02, 5.793, -2.048], [-8.027, -4.634, -2.048], [-2.007, 5.793, -2.048], [-2.007, -1.158, -2.048], [-4.013, 0.0, -1.229], [-6.02, 3.476, -1.229], [-2.007, 3.476, -1.229], [-4.013, 6.951, -1.229], [-6.02, -3.476, -1.229], [-8.027, 0.0, -1.229], [-2.007, 10.427, -1.229], [-4.013, 0.0, 1.229], [-6.02, 3.476, 1.229], [-2.007, 3.476, 1.229], [-4.013, 6.951, 1.229], [-6.02, -3.476, 1.229], [-8.027, 0.0, 1.229], [0.0, 0.0, 1.229], [-2.007, 1.158, 2.048], [-4.013, 4.634, 2.048], [-8.027, -2.317, 2.048], [-2.007, 8.11, 2.048], [-4.013, -2.317, 2.048], [-6.02, 1.158, 2.048], [-8.027, 4.634, 2.048], [-2.007, 1.158, 4.506], [-4.013, 4.634, 4.506], [-8.027, -2.317, 4.506], [-2.007, 8.11, 4.506], [-4.013, -2.317, 4.506], [-6.02, 1.158, 4.506], [-8.027, 4.634, 4.506], [-8.027, -4.634, 5.325], [-2.007, 5.793, 5.325], [-6.02, -1.158, 5.325], [-8.027, 2.317, 5.325], [-2.007, -1.158, 5.325], [-4.013, 2.317, 5.325], [-6.02, 5.793, 5.325], [-8.026, 2.321, 7.747], [-3.979, 2.278, 7.768], [-2.061, 5.781, 7.768], [-8.012, -4.578, 7.768], [-5.989, 5.767, 7.864], [-6.06, -1.169, 7.862], [-1.996, -1.116, 7.862], [-2.007, 3.475, 8.576], [-5.99, 3.349, 8.627], [-8.148, 0.038, 8.621], [-7.929, -6.861, 8.622], [-4.058, 0.014, 8.734], [-3.971, 6.986, 8.738], [-6.008, -3.526, 8.738], [-5.796, 2.212, 10.909], [-9.23, 0.44, 10.896], [-9.051, 4.295, 10.903], [-2.009, 3.467, 11.047], [-5.218, 5.998, 11.079], [-2.584, -0.569, 11.093], [-6.234, -1.959, 11.074], [-3.586, 7.661, 11.033], [-5.615, -4.204, 11.036], [-4.836, 0.014, 11.023], [-8.529, -1.698, 11.864], [-4.301, 3.878, 11.873], [-1.215, 1.284, 11.87], [-8.028, 2.314, 11.923], [-6.716, 4.314, 12.318], [-2.387, 9.402, 12.331], [-6.931, 0.177, 12.314], [-3.568, 1.602, 12.376], [-2.836, 5.751, 12.349], [-7.64, -3.895, 12.359], [-4.005, -2.317, 12.341], [-2.01, 3.503, 13.475], [-9.035, 4.303, 13.412], [-5.83, 2.18, 13.431], [-9.224, 0.439, 13.387], [-5.101, 5.875, 13.506], [-2.536, -0.42, 13.542], [-6.381, -1.999, 13.503], [-4.868, -0.137, 13.995], [-5.446, -4.157, 14.002], [-3.687, 7.77, 13.989], [-8.606, -1.694, 14.285], [-4.262, 3.774, 14.274], [-1.181, 1.376, 14.272], [-8.047, 2.314, 14.328], [-3.48, 1.612, 15.052], [-7.665, -3.839, 14.927], [-2.871, 5.676, 14.916], [-3.99, -2.324, 14.843], [-7.078, 0.143, 14.907], [-2.364, 9.556, 14.962], [-6.624, 4.206, 14.921], [-1.989, 3.479, 15.902], [-6.295, -2.0, 15.85], [-9.419, 0.483, 15.814], [-2.598, -0.508, 15.9], [-5.77, 2.019, 15.871], [-8.918, 4.442, 15.833], [-5.144, 5.932, 15.857], [-4.902, -0.142, 16.494], [-1.166, 1.319, 16.711], [-4.257, 3.734, 16.706], [-5.446, -4.186, 16.558], [-8.6, -1.639, 16.753], [-3.693, 7.755, 16.513], [-8.075, 2.333, 16.795], [-3.461, 1.612, 17.598], [-7.743, -3.812, 17.514], [-2.892, 5.623, 17.51], [-4.002, -2.29, 17.434], [-7.122, 0.185, 17.495], [-2.349, 9.57, 17.534], [-6.58, 4.127, 17.515], [-2.015, 3.509, 18.463], [-6.298, -1.988, 18.315], [-9.425, 0.468, 18.23], [-2.562, -0.535, 18.539], [-5.775, 1.999, 18.512], [-8.896, 4.441, 18.273], [-5.214, 6.009, 18.322], [-8.579, -1.641, 19.193], [-4.866, -0.166, 19.13], [-8.078, 2.318, 19.211], [-1.168, 1.327, 19.178], [-4.32, 3.819, 19.172], [-5.473, -4.149, 19.122], [-3.701, 7.731, 19.153], [-3.473, 1.648, 20.188], [-7.823, -3.785, 20.104], [-2.846, 5.548, 20.108], [-3.98, -2.283, 19.986], [-7.109, 0.201, 20.067], [-2.393, 9.611, 20.121], [-6.598, 4.077, 20.105]]}}], "notes_on_the_results": {"notes": ["at hole barriers under 0.02 eV the Fermi level is inside r²SCAN's own valence band, whose holes may hold the barrier up", "the search could add or remove atoms at the chemical potentials given, as if from a reservoir, and the interface energy includes what that gained; had the two crystals been their only source, with pure elements left over, the same cells would give 0.58 J/m², or less if those elements reacted in turn"]}, "run_times": ["structure search with the learned potential PET-MAD, 3 runs (87 to 203 atoms): 458 to 1,125 s each on 16 vCPUs (AMD EPYC).", "r²SCAN relaxation in our DFT code, 2 runs (87 atoms): 58 to 59 s each on 16 vCPUs (AMD EPYC).", "r²SCAN single point in our DFT code (87 atoms): 216 s on 16 vCPUs (AMD EPYC).", "r²SCAN single point in our DFT code (87 atoms): 123 s on 16 vCPUs (Intel Xeon).", "r²SCAN relaxation in our DFT code (203 atoms): 215 s on 60 vCPUs (AMD EPYC).", "r²SCAN single point in our DFT code (203 atoms): 501 s on 60 vCPUs (AMD EPYC)."]}